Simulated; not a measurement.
{"formula": "Sr2NiRuZn6", "space_group": "R-3m", "property": "orbital make-up of the electronic states", "method": {"name": "r²SCAN, with Löwdin's projections of the states", "program": "our DFT code", "known_error": "In our tests on 61 crystals, our DFT code and VASP agreed within 0.05 eV on a centre and 1 point on a share nine times in ten, but another choice of orbitals often changes a share by 10 to 60% of itself, and typically moves a centre by 0.1 eV, or by 0.3 for an early metal's d and 0.7 for a metal's p."}, "notes": ["Our DFT code projects the states on free atoms' orbitals, made orthogonal by Löwdin's method, and our own script averages over energy, so counts and shares are approximate.", "A shell's centre is the mean energy of the middle 80% of its filled states, over all its element's atoms, and its marks are the means around their 10% and 90% points. Its count includes its share of the bonds, so a formally empty shell has one too.", "In our tests against measurement (in arXiv:1505.05245 and arXiv:2007.11150), r²SCAN put the d states of Zn and Cd 1.6 to 3.2 eV too high.", "Energies are from the Fermi level, and states are counted down to −12 eV, or −17 for Zn 3d. A shell may have gaps between its marks, so its centre is a mean and needn't be a level. Weight in a distant band can pull a mark far out, and the centre too.", "Densities of states are of both spins, and are converged to about 5%, except beside narrow peaks and in dips. Those at the Fermi level are averaged over about 0.1 eV, so beside a steep edge they take in its tail.", "The empty d shell of Sr is projected on for the shares, and not for the counts.", "The d shell of Sr is wide enough to take in part of the neighbours' states, so its weight at the Fermi level can be too high."], "caution": "Some of these results are doubtful; see the notes after them.", "values": {"filled_shells": {"Ni 3d": {"electrons_per_atom": 9.1, "centre_eV": -2.05, "lower_mark_eV": -3.0, "upper_mark_eV": -1.3}, "Ru 4d": {"electrons_per_atom": 8.2, "centre_eV": -1.93, "lower_mark_eV": -4.2, "upper_mark_eV": -1.1}, "Zn 3d": {"electrons_per_atom": 10.0, "centre_eV": -7.3, "lower_mark_eV": -7.7, "upper_mark_eV": -7.0}}, "states_at_the_fermi_level_per_eV_per_atom": 0.39, "mean_states_per_eV_per_atom_in_ranges_from_the_fermi_level": {"−1.5 to 0 eV": 0.56, "−0.3 to 0 eV": 0.34, "0 to 0.3 eV": 0.43, "0 to 1.5 eV": 0.49}, "shares_at_the_fermi_level_percent": {"Sr 4d": 33, "Ru 4d": 11, "Ni 3d": 8, "Zn 3d": 1, "the rest": 46}, "states_at_the_fermi_level_per_eV_per_atom_of_its_element": {"Sr 4d": 0.63, "Ni 3d": 0.32, "Ru 4d": 0.43, "Zn 3d": 0.01}}, "structure": {"cell": {"a": 6.397, "c": 17.089}, "sites": [["Sr", "6c", 0, 0, 0.2097], ["Ni", "3a", 0, 0, 0], ["Ru", "3b", 0, 0, 0.5], ["Zn", "18h", 0.1442, 0.8558, 0.6088]], "relaxed_in": "r²SCAN", "starting_structure": "a calculated one from the Alexandria database"}, "ground_state": {"method": "r²SCAN", "program": "our DFT code", "energy_above_hull_meV_per_atom": 4, "magnetic_order": "none"}, "notes_on_the_results": {"notes": ["Within 1.5 eV of the Fermi level the density of states, per eV and atom and averaged over about 0.1 eV, is highest (1.62) at −1.40 eV. It stays above half of that from −2.53 to −1.23 eV, which reaches beyond those 1.5 eV. Within 1.5 eV of the Fermi level it is lowest (0.24) at −1.10 eV.", "The rest of the states lies in shells that aren't named, such as most elements' outer s, or in no orbital, as between the atoms. At the Fermi level it is so large that the named shells are a poor description. Most metals' empty p shells aren't projected on, so their neighbours' counts and shares take in part of that weight."]}, "run_times": {"this_property": ["Our DFT code, r²SCAN single point with density of states, 2 runs (10 atoms, 7×7×7 k-mesh, 13×13×13 k-mesh for the density of states): 23 s each on 16 vCPUs (AMD EPYC).", "Of these, the runs added for the analysis of the shells (methods run: r²SCAN) used 6.1 vCPU-minutes.", "Of these, the runs added for the analysis of the Fermi level (methods run: r²SCAN) used 6.1 vCPU-minutes.", "A calculation may also rest on runs that weren't added for it."]}}